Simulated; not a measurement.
{"fragment": "TaBr", "formula": "TaBr", "face": "Al₃Ta(110)", "about": "Part of a network of reactions for the thermal atomic layer deposition of Al3Ta on itself. The slab was cut from the crystal at rev-vdW-DF2's lattice (a = 3.846, c = 8.550 Å), and is 8.1 Å thick, with its lowest 57% of atoms held and Al outermost. In rev-vdW-DF2 it had the lowest surface energy of 23 endings of 9 low-index faces that aren't polar, each in its smallest cell, at chemical potentials midway between those of the film's equilibria with its two neighbouring solids. In rev-vdW-DF2's tests of this slab with Cl, CO and an adatom, a finer k-mesh than the energies' moved an energy of adsorption by up to 0.01 eV (0.7%), a wider cell (where the site was the same) by 0.01 eV (0.6%), and more held layers by 0.04 eV (2.3%), where the percentages are of those energies' mean size.", "method": "Plane-wave PAW DFT. rev-vdW-DF2 made the structures and vibrations, from starts that learned potentials proposed, and r²SCAN+rVV10, optB88-vdW and RPBE are single points on those structures. optB88-vdW is close kin to rev-vdW-DF2, so their agreement shows little, and RPBE has no dispersion, so it binds large fragments too weakly. A star marks what is adsorbed. Each fragment is alone in its cell on a clean face, where a film that grows is crowded and rough. Energies are electronic, with no zero-point energy unless they say so. The slab is Al66Ta18, with its lowest 48 atoms held, in a cell of 1.40 nm² by 25 Å, with a dipole correction. Its k-mesh is 2×2 shifted for structures and 3×3 for energies, which are extrapolated from a Gaussian smearing of 0.2 eV. Each energy had a search for lower electronic states. rev-vdW-DF2's also tested for a magnet, and the other methods have spin only where it found one. Free molecules and solids were relaxed in rev-vdW-DF2 too, in cells and meshes of their own, and each method has one cutoff for them and the slab. Atoms count as bonded within 1.22 times the sum of their covalent radii plus 0.1 Å, and hollows of different stacking aren't told apart. Wavenumbers are with the slab held still, so by the reduced mass the stretch of a bond to one of its atoms is too low, by up to about half where that atom is much the lighter.", "search": "The learned potential PET-MAD relaxed 40 starts, which were made by docking it at random sites. It then tried 16 changes to the lowest. Another learned potential relaxed 48 more starts. DFT relaxed 5 of the proposed structures.", "known_errors": ["Against 9 binding energies of H, O and small molecules on Ru, Rh and Ir, derived from measurements, the mean absolute error was 0.33 eV (29% of the mean size) in rev-vdW-DF2, 0.49 (43%) in r²SCAN+rVV10, 0.33 (29%) in optB88-vdW and 0.29 (25%) in RPBE. In rev-vdW-DF2, all of them were too strong. RPBE's error is mostly that of NH₃ and two alkanes, which it binds too weakly or not at all. In rev-vdW-DF2, 7 differences between them of over 0.2 eV (0.61 on average) were 25% off, and 100% had the right sign. So rev-vdW-DF2 missed our pass mark (0.2 eV and 25%, with differences under 50% off and 85% right in sign). Trends between faces are barely tested. No measured case had a halogen, a precursor or a large ligand, or was on Mo or a compound.", "In all 26 whole reactions that were checked against tabulated enthalpies (of metal halides, carbonyls and RuO₄), all four methods put the way from the gaseous precursor to the film too far uphill, by a mean 1.6 to 1.9 eV a molecule (47% to 57% of the mean size). Their spread doesn't show this error, and how it's shared among the steps is unknown.", "A random 75 early fragments were searched again, about three times as hard and from another seed. In rev-vdW-DF2 that found a state over 0.1 eV lower (3% of a mean formation energy) in 6 of them, by at most 0.8 eV. The larger ones among them had had about 50 to 65 starts on PET-MAD, where later ones have 112."], "formation_energy_eV": {"reaction": "Ta(solid) + HBr(g) → TaBr* + 0.5 H2(g)", "rev-vdW-DF2": -0.24, "r²SCAN+rVV10": -0.33, "optB88-vdW": -0.37, "RPBE": -0.25, "range": "0.13 eV, 44% of their mean size (0.13 eV without RPBE)", "signs": "agree"}, "in_rev-vdW-DF2": {"bonded": "Ta to 5 Al", "bonds_to_the_slab_Å": {"Ta1–Al(s)": [2.63, 2.73, 2.73, 2.73, 2.73]}, "own_bonds_Å": {"Ta1–Br2": 2.43}, "bader_charge_e": -0.93, "bader_charges_e": {"Ta1": -0.39, "Br2": -0.53}, "work_function_eV": {"clean": 4.01, "with_it": 4.44}, "largest_move_of_a_slab_atom_Å": 0.3, "wavenumbers_cm-1": "24 31 97 107 124 258", "poses_and_their_eV_above_it_on_the_structures_mesh": [["Ta to 5 Al", 0.0], ["Ta to 5 Al and 1 Ta", 0.05]], "structure_Å": "Ta1 0.00 0.00 1.29; Br2 -0.01 0.00 3.72; Al(s) 0.00 0.00 -1.34; Al(s) -1.34 -2.08 0.12; Al(s) 1.34 2.08 0.12; Al(s) 1.34 -2.08 0.12; Al(s) -1.34 2.08 0.12"}, "run_times": ["a search for a fragment's poses with the learned potential PET-MAD (86 atoms): 120 s on 16 vCPUs (AMD EPYC).", "relaxations with a learned potential, and not DFT (86 atoms): 4 s on one shared H100.", "rev-vdW-DF2 relaxation of a slab, 6 runs (84 to 86 atoms): 35 to 167 s each on 16 vCPUs (AMD EPYC).", "rev-vdW-DF2 single point on a slab, with a search for lower electronic states, 4 runs (84 to 86 atoms): 18 to 240 s each on 16 vCPUs (AMD EPYC).", "r²SCAN+rVV10 single point on a slab, with a search for lower electronic states, 2 runs (84 to 86 atoms): 126 to 289 s each on 16 vCPUs (AMD EPYC, Intel Xeon).", "optB88-vdW single point on a slab, with a search for lower electronic states, 2 runs (84 to 86 atoms): 29 to 41 s each on 16 vCPUs (AMD EPYC).", "RPBE single point on a slab, with a search for lower electronic states, 2 runs (84 to 86 atoms): 28 to 29 s each on 16 vCPUs (AMD EPYC).", "rev-vdW-DF2 force constants of an adsorbate by finite differences in the DFT code (86 atoms): 229 s on 16 vCPUs (Intel Xeon)."]}